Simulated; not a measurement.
{"formula": "SrAu11Zn", "space_group": "C2/m", "property": "relaxed structure and formation energy", "method": {"name": "r²SCAN", "program": "dft", "known_error": "On alloys and other crystals with few anions or none in our tests, it missed measured formation enthalpies by 0.05 eV per atom and volumes by 1.5% on average. Its competing phases and elements may have used any of our builds. Put on one zero, their energies agreed within 0.13 meV per atom in nine of ten, but about one magnetic run in fifty ended in another state."}, "notes": ["A learned potential took the relaxation's first steps, and DFT finished it. No distortion of lower symmetry was looked for, except any that an order of spins or orbitals brings, so the crystal may be unstable against one.", "The values with spin–orbit coupling rest on a further run, with no atom moved. All the others leave it out.", "The hull is built from a list of measured and predicted phases of these elements, in the same method. Most of those were relaxed by a learned potential and then loosely by DFT, which in a few left the potential's cell as it was.", "In our tests the cohesive energies of 22 transition metals missed by 0.4 eV per atom on average, and a compound carries its elements' errors in proportion.", "The states at the Fermi level are averaged over about 0.1 eV.", "A label such as Au1 counts that element's sites, in the structure's order.", "The formation energy is relative to fcc Sr (ferromagnetic in r²SCAN, unlike the real metal; the moments lower that metal by about 8 meV per Sr atom), fcc Au and hcp Zn.", "Our list of phases has no other structure of this formula, so none was compared."], "structure": {"cell": {"a": 5.524, "b": 13.374, "c": 7.076, "beta": 109.22}, "sites": [["Sr", "2a", 0, 0, 0], ["Au", "2c", 0, 0, 0.5], ["Au", "4e", 0.25, 0.25, 0], ["Au", "8j", 0.0871, 0.3936, 0.2235], ["Au", "8j", 0.156, 0.1741, 0.3518], ["Zn", "2d", 0, 0.5, 0.5]], "relaxed_in": "r²SCAN", "before_relaxation": {"source": "a calculated one from the Alexandria database", "space_group": "C2/m", "cell": {"a": 5.608, "b": 13.304, "c": 7.286, "beta": 110.19}, "sites": [["Sr", "2a", 0, 0, 0], ["Au", "2c", 0, 0, 0.5], ["Au", "4e", 0.25, 0.25, 0], ["Au", "8j", 0.0938, 0.3926, 0.2255], ["Au", "8j", 0.1643, 0.1739, 0.35], ["Zn", "2d", 0, 0.5, 0.5]]}}, "values": {"formation_energy_eV_per_atom": -0.26, "energy_above_hull_meV_per_atom": 9, "cohesive_energy_eV_per_atom": 3.41, "band_gap_eV": 0.0, "states_at_fermi_level_per_eV_per_atom": 0.27, "unenhanced_sommerfeld_coefficient_mJ_per_K2_per_mol_of_atoms": 0.64, "density_g_per_cm3": 15.61, "volume_Å3_per_atom": 18.99, "magnetic_order": "none", "formation_energy_with_spin_orbit_eV_per_atom": -0.259, "band_gap_with_spin_orbit_eV": 0.0, "states_at_fermi_level_with_spin_orbit_per_eV_per_atom": 0.28, "dimensions_of_bonding": 3, "is_polar": false, "nearest_neighbours_Å": {"Au–Zn": 2.59, "Au–Au": 2.76, "Sr–Au": 3.31}, "neighbours": {"Sr": "18 Au at 3.31 to 3.62 Å and 2 Zn at 3.70 Å", "Au1": "2 Zn at 2.76 Å, 8 Au (4 at 2.80 and 4 at 2.85 Å) and 2 Sr at 3.54 Å [icosahedron]", "Au2": "10 Au at 2.76 to 2.93 Å and 2 Sr at 3.62 Å [icosahedron]", "Au3": "1 Zn at 2.59 Å, 9 Au at 2.78 to 3.10 Å and 2 Sr at 3.42 and 3.48 Å [distorted icosahedron]", "Au4": "11 Au at 2.80 to 3.43 Å, 1 Zn at 2.97 Å and 1 Sr at 3.31 Å", "Zn": "10 Au (4 at 2.59, 2 at 2.76 and 4 at 2.97 Å) and 2 Sr at 3.70 Å [icosahedron]"}, "lowest_mixture_of_other_formulas": [{"formula": "SrAu5", "space_group": "P6/mmm", "share_of_atoms": 0.462, "formation_energy_eV_per_atom": -0.482, "structure_is_from": "the Materials Project"}, {"formula": "Au3Zn", "space_group": "Cmce", "share_of_atoms": 0.308, "formation_energy_eV_per_atom": -0.149, "structure_is_from": "the Materials Project"}, {"formula": "Au", "share_of_atoms": 0.231}], "energy_above_that_mixture_meV_per_atom": 9}, "notes_on_the_results": {"notes": ["The relaxed crystal is itself among the listed phases, one from Alexandria.", "No lower state came from starting with parallel spins."]}, "run_times": {"relaxation_and_ground_state": ["The learned potential PET-MAD, first guess at the structure, which DFT may not use (13 atoms): 15 s on 4 vCPUs (AMD EPYC).", "r²SCAN single point, 2 runs (13 atoms): 22 s (45 k-points, spin-polarised) and 22 s (160 k-points, light settings) on 4 vCPUs (AMD EPYC).", "r²SCAN single point, 3 runs (13 atoms): from 13 s (160 k-points, spin-polarised, light settings) to 18 s (420 k-points) on 16 vCPUs (AMD EPYC), summing to 46 s.", "r²SCAN relaxation (13 atoms, 160 k-points, 7 steps): 23 s on 16 vCPUs (AMD EPYC).", "r²SCAN single point with band energies (13 atoms, 240 k-points, bands at 294 k-points): 38 s on 16 vCPUs (AMD EPYC).", "r²SCAN single point with density of states (13 atoms, 80 k-points, 640-point k-mesh for the density of states): 25 s on 16 vCPUs (AMD EPYC).", "r²SCAN+SOC single point with density of states (13 atoms, 80 k-points, 640-point k-mesh for the density of states): 80 s on 16 vCPUs (Intel Xeon).", "Together these used 60 vCPU-minutes."]}}